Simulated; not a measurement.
{"formula": "CsRb2TlCl6", "space_group": "R-3", "property": "Bader charges", "method": {"name": "r²SCAN+rVV10, with Bader's analysis of the density", "program": "our DFT code", "known_error": "In our tests on over 100 crystals, our DFT code's and VASP's mean charges of an element differed by 0.01 e in the median, and by about 0.3 e at most, in perchlorates, where our DFT code's match a calculation with all the electrons."}, "notes": ["A Bader charge is not an oxidation state: in a salt it's usually smaller, and in an alloy it also counts how the atoms share the space.", "Our own script averages the atoms' charges, and gives any maximum of the density on a bond between two like atoms of a non-metal or metalloid to those atoms.", "The values leave out spin–orbit coupling.", "The remaining notes are on the crystal's structure and ground state.", "The gap of a halide in r²SCAN+rVV10 is typically 25 to 35% too narrow, by our tests."], "structure": {"cell": {"a": 8.252, "c": 18.078}, "sites": [["Cs", "3a", 0, 0, 0], ["Rb", "6c", 0, 0, 0.2712], ["Tl", "3b", 0, 0, 0.5], ["Cl", "18f", 0.0236, 0.2687, 0.583]], "relaxed_in": "r²SCAN+rVV10", "starting_structure": "a calculated one from the Alexandria database"}, "values": {"mean_charges_e": {"Cs": 0.87, "Rb": 0.88, "Tl": 1.41, "Cl": -0.67}, "mean_basin_volumes_Å3": {"Cs": 37.7, "Rb": 29.1, "Tl": 17.5, "Cl": 35.4}}, "ground_state": {"method": "r²SCAN+rVV10", "program": "our DFT code", "energy_above_hull_meV_per_atom": 57, "magnetic_order": "none"}, "notes_on_the_results": {"notes": ["The basins leave out 8% of the cell, where the density is under 0.001 electrons per bohr³.", "The remaining notes are on the crystal's structure and ground state.", "The crystal's relaxation began in space group R3 with 10 atoms in the primitive cell, and ended within 0.03 Å of the higher symmetry of space group R-3."]}, "run_times": {"this_property": ["Our DFT code, r²SCAN+rVV10 single point with Bader charges (10 atoms, 5×5×5 k-mesh): 42 s on 4 vCPUs (Intel Xeon)."]}}